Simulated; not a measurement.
{"title": "an adsorbed WBr₂ taking Br from the terrace, and leaving as WBr₃, on W(110) with 4 Br on the cell's terrace", "sort": "a metal adatom's uptake of a ligand, and its desorption", "process": "chemical etching, by neutral molecules or atoms in a vacuum, with no ions, light or solvent", "equation": "*WBr₂ + *Br → WBr₃(g)", "notation": "A star marks an atom or group that is bound to the metal, and (g) one molecule in the gas. The adatom is written with every ligand that touches it, whether or not that also touches the terrace.", "surface": "W(110), with one W adatom as *WBr₂, and 4 further Br on the terrace in each cell (3.5 per nm²). A learned potential relaxed 240 arrangements, and DFT 3 of the lowest that have just those ligands on the adatom, a further Br near it and a whole terrace. The lowest that kept those ligands and the terrace in DFT is used, and another form may be lower.", "series": [{"series": "A metal's adatom takes a ligand from the terrace and desorbs (the element that it takes: Br; the atoms of that element that it already has: 2; its other ligands, which are O atoms: 0; the atoms of that element on the cell's terrace: 4)", "what_changes": "the metal and its face", "here": "W on W(110)"}, {"series": "A metal's adatom takes a ligand from the terrace and desorbs (the metal and its face: W on W(110); the atoms of that element that it already has: 2; its other ligands, which are O atoms: 0; the atoms of that element on the cell's terrace: 4)", "what_changes": "the element that it takes", "here": "Br"}, {"series": "A metal's adatom takes a ligand from the terrace and desorbs (the metal and its face: W on W(110); the element that it takes: Br; its other ligands, which are O atoms: 0; the atoms of that element on the cell's terrace: 4)", "what_changes": "the atoms of that element that it already has", "here": 2}, {"series": "A metal's adatom takes a ligand from the terrace and desorbs (the metal and its face: W on W(110); the element that it takes: Br; the atoms of that element that it already has: 2; its other ligands, which are O atoms: 0)", "what_changes": "the atoms of that element on the cell's terrace", "here": 4}], "method": {"slab": "The slab was cut from the bulk crystal, with 4 atomic layers. The lowest 2 are held at the bulk's places. For this record DFT relaxed all but the 32 held atoms of the slab's 71 (W₆₅Br₆), in a periodic cell of 10.95 by 10.95 Å at 109° (1.13 nm²) that is 25 Å high.", "dft": "Plane-wave PAW DFT, with a cutoff of 510 eV (around which the plane waves fade out), a 3×3 mesh of k-points centred on Γ, Gaussian smearing of 0.2 eV and a dipole correction. Each gas is one molecule in a box, at the same cutoff. Structures were converged on r²SCAN+rVV10's own forces, to 0.03 eV/Å unless a doubt says otherwise, by our optimiser, in which a learned potential only chooses the next point. Each energy is then a single point with a search for lower electronic states, magnetic ones included. The values in rev-vdW-DF2 and RPBE are such single points on r²SCAN+rVV10's structures, and not those methods' own minima or saddles. RPBE has no dispersion term, so can put a state that dispersion binds, as it does a large adsorbed molecule, far too high.", "search": "Paths were searched with the potential PET-MAD (PET-MAD-S 1.6, learned from r²SCAN without spin), with D3(BJ) added. From 6 choices of reacting atoms it relaxed 383 poses with the bonds half made, tried to climb from 9 of them to saddles, and drove the bonds from 40 other starts, and found 15 paths, repeats included. The choices were of these sorts: with Br pulled along the terrace; with Br pulled off the terrace. 3 of the lowest paths were then tried in DFT. The record gives the lowest, preferring those without side reactions. Each saddle has a negative curvature in DFT, and was followed down on both sides. A lower path, or another reaction altogether, may exist. Beside those counts, a second search from 47 new starts, with another learned potential, offered DFT one further path. The path that is given came from it. A further search with the first potential set a terrace's Br down all around the group, and pulled it in from 8 places where it came to rest. That gave no path, or none that looked clearly better, for DFT to follow. Lastly, a learned potential tried 240 hops, turns and uptakes, in search of a lower route, with any minima that the terrace's symmetry or an exchange of like atoms relates taken as one. That gave none.", "zero_point_terms": "They are harmonic, from the vibrations of 9 atoms at and around the reacting bonds, with all the others held.", "warnings": "The optimiser's points go through the program's interface for dynamics, which can warn of a trajectory's energy whenever the search jumps to an unrelated structure. A real change of electronic state at a given structure shows against its single point, and is then listed as a doubt."}, "known_errors": ["This sort of step hasn't been checked against measurements. In a related check of 14 measured bonds of H, O, Cl and I atoms to metals, r²SCAN+rVV10 overbound by a mean 12% (28% in the four with a halogen), where RPBE erred by 5%.", "In 25 such steps whose site and path were searched again, from other seeds and harder, the barrier moved by a mean 0.09 eV (16%). It fell by 0.1 to 0.2 eV in four, and rose by 0.1 to 0.5 eV in six. ", "Energies are electronic ones, extrapolated to no smearing, with no zero-point, thermal or entropy terms and no spin–orbit coupling. They hold for this slab and coverage, and the slab's size wasn't varied for this case.", "The adatom stands for one that a step edge, an ion or earlier etching has supplied, and the cost of making it isn't included. Real metals often etch through a thicker reacted layer, or as dimers and trimers, which weren't calculated."], "doubts": ["The leaving molecule has an open shell, for which semilocal DFT without spin–orbit coupling is less sure. That bears only on the energies to the gas."], "reacting_bonds": {"mechanism_searched": "The adatom binds one more Br, which may also stay bound to the terrace. The path ends at the adsorbed WBr₃, if that has a minimum, and the desorption is then given only as an energy.", "bonds_to_form": ["W65–Br68"], "bonds_free_to_break_or_stay": ["W64–Br68", "W63–Br68"]}, "outcome": "One saddle was found on the path. The step's largest rise is from the surface before the step to the products apart. At the path's end the new ligand is clear of the terrace.", "values": [{"quantity": "barrier", "definition": "The energy of the saddle less that of the surface before the step.", "eV": {"r²SCAN+rVV10": 1.19, "rev-vdW-DF2": 1.08, "RPBE": 0.96}, "agreement": "The slab's 2 methods with dispersion span 0.11 eV, or 9% of r²SCAN+rVV10's value.", "zero_point_term_to_add_eV": {"r²SCAN+rVV10": -0.01}}, {"quantity": "reverse barrier", "definition": "The energy of the saddle less that of the path's end.", "eV": {"r²SCAN+rVV10": 0.26, "rev-vdW-DF2": 0.24, "RPBE": 0.39}, "agreement": "The slab's 2 methods with dispersion span 0.02 eV, or 8% of r²SCAN+rVV10's value.", "zero_point_term_to_add_eV": {"r²SCAN+rVV10": -0.01}}, {"quantity": "largest rise", "definition": "Each method's own largest rise from one state to a later one, between the reactants and the products, among the states that it calculated. In r²SCAN+rVV10 it's from the surface before the step to the products apart.", "eV": {"r²SCAN+rVV10": 6.93, "rev-vdW-DF2": 6.83, "RPBE": 4.76}, "agreement": "The slab's 2 methods with dispersion span 0.10 eV, or 1% of r²SCAN+rVV10's value.", "zero_point_term_to_add_eV": {"r²SCAN+rVV10": -0.03}}, {"quantity": "reaction energy", "definition": "The energy of the products apart less that of the surface before the step. It's negative where the step releases energy. The surface after is the lowest of 3 relaxed forms.", "eV": {"r²SCAN+rVV10": 6.93, "rev-vdW-DF2": 6.83, "RPBE": 4.76}, "agreement": "The slab's 2 methods with dispersion agree on the sign, and span 0.10 eV, or 1% of r²SCAN+rVV10's value. RPBE, without dispersion, has the same sign as r²SCAN+rVV10.", "zero_point_term_to_add_eV": {"r²SCAN+rVV10": -0.03}}, {"quantity": "reaction energy before anything leaves", "definition": "The energy of the path's end less that of the surface before the step. The path's end may not be the adsorbed product's lowest form.", "eV": {"r²SCAN+rVV10": 0.93, "rev-vdW-DF2": 0.84, "RPBE": 0.57}, "agreement": "The slab's 2 methods with dispersion agree on the sign, and span 0.09 eV, or 10% of r²SCAN+rVV10's value. RPBE, without dispersion, has the same sign as r²SCAN+rVV10.", "zero_point_term_to_add_eV": {"r²SCAN+rVV10": 0.0}}, {"quantity": "desorption energy of what leaves", "definition": "The energy of the products apart less that of the path's end. It includes the surface's relaxation afterwards, and no barrier to it was searched for. The path's end may not be the adsorbed product's lowest form.", "eV": {"r²SCAN+rVV10": 6.0, "rev-vdW-DF2": 5.98, "RPBE": 4.19}, "agreement": "The slab's 2 methods with dispersion agree on the sign, and span 0.02 eV, or 0% of r²SCAN+rVV10's value. RPBE, without dispersion, has the same sign as r²SCAN+rVV10.", "zero_point_term_to_add_eV": {"r²SCAN+rVV10": -0.03}}], "rate_constants": {"about": "log₁₀ of rates in s⁻¹ over one saddle at one site, by harmonic transition-state theory. Each takes its method's energies, and r²SCAN+rVV10's quantum vibrations of the atoms that the zero-point terms cover, with those under 50 cm⁻¹ raised to that. The spread is that of the methods with dispersion. It isn't the whole error, since tunnelling, other paths, anharmonic motion and the other atoms' entropy are left out. None is given where a barrier is too low for the theory, or from a molecule that the method binds by under 3kT. They haven't been checked against measurements, and aren't rates of growth or etching.", "tables": [{"of": "From the surface before the step over the saddle. The products lie above this saddle, so the whole step can be far slower.", "rates": [{"celsius": 25, "log10_per_second": {"r²SCAN+rVV10": -7.5, "rev-vdW-DF2": -5.6, "RPBE": -3.5}, "spread_in_decades": 1.9}, {"celsius": 250, "log10_per_second": {"r²SCAN+rVV10": 1.2, "rev-vdW-DF2": 2.3, "RPBE": 3.4}, "spread_in_decades": 1.1}, {"celsius": 600, "log10_per_second": {"r²SCAN+rVV10": 5.8, "rev-vdW-DF2": 6.4, "RPBE": 7.1}, "spread_in_decades": 0.6}]}, {"of": "Backwards from the path's end over the saddle.", "rates": [{"celsius": 25, "log10_per_second": {"r²SCAN+rVV10": 8.4, "rev-vdW-DF2": 8.8, "RPBE": 6.2}, "spread_in_decades": 0.4}, {"celsius": 250, "log10_per_second": {"r²SCAN+rVV10": 10.3, "rev-vdW-DF2": 10.5, "RPBE": 9.0}, "spread_in_decades": 0.2}, {"celsius": 600, "log10_per_second": {"r²SCAN+rVV10": 11.3, "rev-vdW-DF2": 11.4, "RPBE": 10.5}, "spread_in_decades": 0.1}]}]}, "notes": ["In the surface after the step the other adsorbed Br atoms are in the lowest arrangement that was relaxed for this record, so the energies to the gas include their rearranging.", "A separate search found no form of the adsorbed product that lies more than 0.05 eV below the path's end in r²SCAN+rVV10."], "states": {"about": "All of these are r²SCAN+rVV10's, unless a key names another method. An atom's number is its place in the cell, and a bonded neighbour is any atom within about 1.3 times the sum of the covalent radii, which at a saddle can be a mere contact. Energies count from the surface before the step, with any arriving gas far away. An imaginary wavenumber is from DFT's curvature along a direction that the optimiser's model gave, so its size is a lower limit. Atoms' moments are Hirshfeld's. Where a molecule has no bound empty level, its LUMO is a state of its box. A d band's centre is taken from 10 eV below the Fermi level to 5 eV above. The dipole is the whole cell's, and is positive where its positive end is on top.", "in_order": [{"state": "the surface before the step", "is": "a minimum", "energy_eV": 0.0, "lengths_Å": {"W65–Br68": 4.79, "W64–Br68": 2.64, "W63–Br68": 2.79}, "bonded_neighbours_Å": {"W63": "10 W at 2.70 to 3.21, Br69 2.76, Br68 2.79", "W64": "Br68 2.64, 10 W at 2.67 to 3.17", "W65": "Br67 2.48, Br66 2.48, W54 2.52, W49 2.52, W50 2.94, W53 2.94", "Br68": "W64 2.64, W52 2.68, W63 2.79"}, "bader_charges_e": {"W63": 0.16, "W64": 0.16, "W65": 0.41, "Br68": -0.53}, "work_function_eV": 4.22, "d_band_centres_from_the_fermi_level_eV": {"W63": -0.46, "W64": -0.41, "W65": -0.29}, "dipole_e_Å": 0.54}, {"state": "the path's start", "is": "a minimum", "energy_eV": 0.0, "lengths_Å": {"W65–Br68": 4.79, "W64–Br68": 2.65, "W63–Br68": 2.79}}, {"state": "the saddle", "is": "a saddle", "energy_eV": 1.19, "lengths_Å": {"W65–Br68": 2.67, "W64–Br68": 3.97, "W63–Br68": 5.22}, "angles_deg": {"W64–Br68–W65": 96, "W63–Br68–W65": 116}, "imaginary_wavenumber_per_cm": 65, "bonded_neighbours_Å": {"W63": "10 W at 2.67 to 3.16, Br69 2.72", "W64": "10 W at 2.64 to 3.15", "W65": "W49 2.48, W54 2.66, W50 2.94, W53 2.95, Br66 2.52, Br67 2.57, Br68 2.67", "Br68": "W65 2.67"}, "bader_charges_e": {"W63": 0.08, "W64": 0.02, "W65": 0.61, "Br68": -0.56}, "work_function_eV": 4.69, "dipole_e_Å": 0.24, "other_bonds_since_the_reactants": "W52–Br68 parted"}, {"state": "the path's end", "is": "a minimum", "energy_eV": 0.93, "lengths_Å": {"W65–Br68": 2.54, "W64–Br68": 5.51, "W63–Br68": 6.9}, "bonded_neighbours_Å": {"W63": "10 W at 2.67 to 3.16, Br69 2.71", "W64": "10 W at 2.65 to 3.15", "W65": "W49 2.51, W54 2.71, W50 2.96, W53 2.97, Br68 2.54, Br66 2.57, Br67 2.58", "Br68": "W65 2.54"}, "bader_charges_e": {"W63": 0.08, "W64": 0.01, "W65": 0.68, "Br68": -0.55}, "work_function_eV": 5.04, "dipole_e_Å": 0.02, "other_bonds_since_the_reactants": "W52–Br68 parted"}, {"state": "the surface after the step", "is": "a minimum", "bonded_neighbours_Å": {"W63": "10 W at 2.67 to 3.20, Br69 2.70", "W64": "10 W at 2.66 to 3.16"}, "bader_charges_e": {"W63": 0.08, "W64": -0.01}, "work_function_eV": 4.43, "dipole_e_Å": 0.41}, {"state": "the leaving gas", "is": "a molecule of WBr₃", "lengths_Å": {"W65–Br68": 2.38}, "bonded_neighbours_Å": {"W65": "Br67 2.38, Br68 2.38, Br66 2.38", "Br68": "W65 2.38"}, "bader_charges_e": {"W65": 1.37, "Br68": -0.46}, "moments_muB": {"molecule": 3.0, "W65": 2.68, "Br66": 0.11, "Br67": 0.11, "Br68": 0.11}, "homo_lumo_gap_eV": {"r²SCAN+rVV10": 1.68}}]}, "structures": {"about": "Positions in Å of the reacting groups and the atoms that hold them, with the vacuum along +z. The minima and saddles are r²SCAN+rVV10's. The slab is periodic in its plane, so two bonded atoms may be printed a cell apart.", "the path's start": "W49 3.64 5.15 12.65; W50 2.73 7.73 12.72; W52 4.55 2.59 12.62; W53 6.40 5.14 12.72; W54 5.46 7.74 12.66; W63 -0.86 10.31 12.76; W64 1.82 2.60 12.63; W65 4.57 6.43 14.62; Br66 2.63 7.70 15.51; Br67 6.46 5.09 15.49; Br68 3.16 1.86 14.79", "the saddle": "W49 3.63 5.12 12.62; W50 2.76 7.73 12.74; W52 4.52 2.59 12.66; W53 6.40 5.18 12.72; W54 5.48 7.76 12.68; W63 -0.87 10.32 12.67; W64 1.85 2.56 12.59; W65 4.47 6.29 14.65; Br66 2.52 7.68 15.43; Br67 6.72 5.25 15.35; Br68 3.57 4.07 15.84", "the path's end": "W49 3.62 5.11 12.67; W50 2.78 7.71 12.73; W52 4.53 2.58 12.63; W53 6.37 5.18 12.74; W54 5.47 7.75 12.68; W63 -0.87 10.32 12.68; W64 1.86 2.56 12.60; W65 4.44 6.29 14.72; Br66 2.46 7.83 15.30; Br67 6.66 5.11 15.31; Br68 3.82 5.30 16.97"}, "run_times": ["search for an adatom's site with the learned potential PET-MAD and D3(BJ), 2 runs (71 atoms): 464 to 473 s each on 16 vCPUs (AMD EPYC).", "r²SCAN+rVV10 relaxation, with the learned potential PET-MAD choosing the steps, 13 runs (67 to 71 atoms): 97 to 1,784 s each on 16 vCPUs (AMD EPYC, Intel Xeon).", "r²SCAN+rVV10 single point, with a search for lower electronic states, 16 runs (67 to 71 atoms): 475 to 2,194 s each on 16 vCPUs (AMD EPYC, Intel Xeon).", "r²SCAN+rVV10 relaxations of a molecule in the DFT code, from several shapes and spins (4 atoms): 819 s on 8 vCPUs (AMD EPYC).", "starts for a second search with the learned potential PET-MAD and D3(BJ), 2 runs (71 atoms): 133 to 234 s each on 8 vCPUs (AMD EPYC, Intel Xeon).", "searches for saddles and their ends with a learned potential, and not DFT, 7 runs (71 atoms): 22 to 55 s each on one shared H100.", "single points on a second search's paths with the learned potential PET-MAD and D3(BJ), 2 runs (71 atoms): 31 to 67 s each on 4 vCPUs (AMD EPYC, Intel Xeon).", "search for the step's paths with the learned potential PET-MAD and D3(BJ), 2 runs (71 atoms): 645 to 1,308 s each on 16 vCPUs (Intel Xeon).", "r²SCAN+rVV10 search for saddles and their ends in the DFT code, with the learned potential PET-MAD choosing the steps (71 atoms): 5,158 s on 16 vCPUs (Intel Xeon).", "relaxations with the learned potential PET-MAD and D3(BJ) (67 atoms): 153 s on 8 vCPUs (AMD EPYC).", "r²SCAN+rVV10 relaxation of a molecule in the DFT code, with the learned potential PET-MAD choosing the steps, 2 runs (4 atoms): 48 to 161 s each on 8 vCPUs (AMD EPYC, Intel Xeon).", "r²SCAN+rVV10 single point of a molecule in the DFT code, with a search for lower electronic states, 2 runs (4 atoms): 26 to 51 s each on 8 vCPUs (AMD EPYC, AMD EPYC 9755).", "rev-vdW-DF2 single point of a molecule in the DFT code, with a search for lower electronic states (4 atoms): 35 s on 8 vCPUs (Intel Xeon).", "RPBE single point of a molecule in the DFT code, with a search for lower electronic states (4 atoms): 18 s on 8 vCPUs (Intel Xeon).", "rev-vdW-DF2 single point, with a search for lower electronic states, 2 runs (71 atoms): 390 to 705 s each on 16 vCPUs (AMD EPYC 9755, Intel Xeon).", "RPBE single point, with a search for lower electronic states, 2 runs (71 atoms): 531 to 624 s each on 16 vCPUs (Intel Xeon).", "rev-vdW-DF2 single points on 3 structures in the DFT code, with a search for lower electronic states (71 atoms): 1,556 s on 16 vCPUs (Intel Xeon).", "RPBE single points on 3 structures in the DFT code, with a search for lower electronic states (71 atoms): 763 s on 16 vCPUs (AMD EPYC).", "r²SCAN+rVV10 force constants by finite differences in the DFT code, 4 runs (67 to 71 atoms): 1,373 to 2,968 s each on 16 vCPUs (AMD EPYC, Intel Xeon).", "r²SCAN+rVV10 force constants by finite differences in the DFT code (4 atoms): 366 s on 8 vCPUs (Intel Xeon).", "search for paths from an adatom's other sides with the learned potential PET-MAD and D3(BJ) (71 atoms): 533 s on 16 vCPUs (Intel Xeon).", "relaxations with a learned potential, and not DFT (71 atoms): 1 s on one shared H100."]}